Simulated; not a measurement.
{"formula": "LaYO3", "space_group": "Ibca", "property": "band gap", "method": {"name": "HSE06, without phonons or spin–orbit coupling, but for the values that name the coupling", "program": "dft"}, "caution": "The crystal's structure or ground state is in some doubt; see the notes after the results.", "structure": {"cell": {"a": 10.971, "b": 10.992, "c": 11.023}, "sites": [["La", "8a", 0, 0, 0], ["La", "8d", 0.25, 0.2236, 0], ["Y", "8c", 0.2182, 0, 0.25], ["Y", "8e", 0, 0.25, 0.2779], ["O", "16f", 0.098, 0.142, 0.1342], ["O", "16f", 0.1308, 0.1037, 0.8497], ["O", "16f", 0.1404, 0.1262, 0.3907]], "relaxed_in": "r²SCAN", "starting_structure": "an ordered model of a disordered alloy, made by putting other elements into a structure from the Materials Project or the Crystallography Open Database and relaxing it with the learned potential PET-OMat"}, "values": {"band_gap_eV": 5.23, "gap_type": "direct", "valence_top_at": "Γ", "conduction_bottom_at": "Γ", "least_direct_gap_eV": 5.23, "band_gap_with_spin_orbit_eV": 5.21}, "ground_state": {"method": "r²SCAN", "program": "dft", "energy_above_hull_meV_per_atom": 32, "band_gap_eV": 4.22, "magnetic_order": "none"}, "notes_on_the_results": {"notes": ["The gap with spin–orbit coupling is HSE06's, less the 0.02 eV that the coupling takes from the gap in r²SCAN on this structure.", "The remaining notes are on the crystal's structure and ground state.", "Another structure of this formula, one from the Materials Project in space group Pnma, lies 16 meV per atom below the crystal."], "on_the_method": {"known_error": "In our tests on crystals other than halides to which it gave 4 to 6 eV, HSE06 missed 14 measured band gaps by 0.4 eV on average, nearly always too narrow, and 28 edges of absorption by as much, either way."}}, "run_times": {"this_property": ["HSE06 single point with band energies (40 atoms, 2×2×2 k-mesh, bands at 1 k-point): 27 s on 16 vCPUs (AMD EPYC).", "r²SCAN+SOC single point with band energies (40 atoms, 16 k-points, with a search for the band edges over many further k-points): 52 s on 16 vCPUs (AMD EPYC).", "Together these used 21 vCPU-minutes.", "Of these, the runs added for a study of the band edges with spin–orbit coupling (methods run: r²SCAN+SOC) used 14 vCPU-minutes.", "A calculation may also rest on runs that weren't added for it."]}}